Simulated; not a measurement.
{"material": "amorphous SiO₂/largely crystalline HfO₂ with an oxide layer of 50% Al and 50% Sn", "family": "dipole layers between amorphous silica and largely crystalline hafnia", "design": {"dopant": "Al", "codopant": "Sn", "share": 50}, "added_cations_1e14_per_cm2": {"Al": 3.63, "Sn": 3.63}, "method": "Learned potentials made this structure. NEP89 quenched the two films, and PET-MAD relaxed them, and then, with every mass set to 25 u, melted the middle of the stack at 5000 K, held it at 3200 K for 4.5 ps, cooled it to 1400 K in 9 ps and then to 100 K, and relaxed it. r²SCAN at 500 eV (PAW, Γ point, dipole correction) then relaxed it for up to 12 steps, towards 0.12 eV/Å. Atoms tagged 0 stayed where the potentials put them, and those tagged 2 moved as one body. The undoped stacks' and crystalline oxides' values were calculated beforehand in the DFT code, with the same PAW files. A threshold shift is the vacuum step of a blank, which is the same stack with a layer of HfO₂, less this stack's.", "check_against_measurements": "This method missed its check: for six elements, differences between mean shifts were 0.32 V off, where 0.25 was allowed and predicting no change gives 0.44. That supports a large change's direction, and not its size. The other quantities are unchecked. Measured with Al alone, in other stacks: +40 mV for each 10¹⁴/cm² (Suarez-Segovia et al., IEEE Electron Device Letters), and +0.12 V for 0.56 nm of its oxide (Zheng et al., IEEE Transactions on Electron Devices, 2022). No measured shift was compared for Sn.", "limits": "There is no silicon channel, gate metal or fixed charge, and the layer was put at the interface by hand. The potentials have no explicit long-range electrostatics. PET-MAD's energies favour large dipoles more than r²SCAN's do, so it probably exaggerates differences between layers. The slab's free faces can set its gap. The melt's height is fixed by an assumed volume for each oxide, which the added thickness mostly repeats.", "note": "This is one small glass. Its step scatters from glass to glass by 0.6 to 1.2 V, depending on the layer, so only the mean of many is a prediction. A state's shares are as the DFT code divides it among the atoms, and another division would give other shares.", "zero_of_the_shifts": "The blank only adds HfO₂ to HfO₂, which should shift nothing, yet its vacuum step lies 0.26 ± 0.05 V from that of the stack with no layer, for an unknown cause. So the zero of these shifts is unsure by about that much, and those from the blank were mostly more negative than the measured ones.", "threshold_shift_of_all_cells_V": {"mean": 0.034, "standard_error": 0.079, "cells": 118, "mean_from_the_stack_with_no_layer": 0.298}, "r2SCAN": {"vacuum_step_hafnia_less_silica_eV": -0.105, "slab_gap_eV": 2.442, "highest_filled_state_shares": {"Si": 0.0, "O": 0.92, "Hf": 0.08, "Al": 0.0, "Sn": 0.0}, "lowest_empty_state_shares": {"Si": 0.01, "O": 0.57, "Hf": 0.08, "Al": 0.01, "Sn": 0.32}, "threshold_shift_V": -0.292, "largest_force_left_eV_per_angstrom": 0.098, "dopants": {"Al": {"effective_coordination_number": 3.95, "oxygen_bond_angstrom": 1.751, "share_of_its_oxygens_on_Si": 0.44, "share_of_its_oxygens_on_Hf": 0.62}, "Sn": {"effective_coordination_number": 5.53, "oxygen_bond_angstrom": 2.069, "share_of_its_oxygens_on_Si": 0.42, "share_of_its_oxygens_on_Hf": 0.74}}, "Si_O_Si_bridges": 40, "oxygens_on_one_Si": 16, "O_O_bonds": 0}, "structure_from_the_learned_potentials": {"cell_angstrom": [10.5, 10.5, 30.0], "elements": "Si O O Si Si Si Si O O Si Si O Si O O O O O O Si O O Si O O O O Si O Si O Si O O O O O O Si O O O Si O Si O Si Si O Si O Si Si O O Si O O O O O O O Si O Si O O O O O O O O O O Hf O O O O O O Hf Hf O Hf Hf Hf Hf O Hf O O Hf Hf Hf O O O O O O Hf Hf O O O O O O O Hf O O Hf O O O O O Hf O Hf O O O O O O O Hf O Hf O Hf Hf O O O Hf O Hf Hf Al O Al O O O O Sn O Sn O Sn Al O O Sn Al O O O O O", "tags": "1110011111001010100011011001101010001010101110000111001010011011011101011112112112111111121112112111212211211121221112212111221212211211211122111111111111111111111111", "positions_angstrom": [[10.049, 0.191, 11.517], [5.802, 8.054, 16.422], [9.067, 3.784, 10.242], [3.596, 3.694, 6.742], [5.059, 10.08, 8.562], [4.632, 7.504, 13.533], [9.925, 3.19, 16.394], [8.623, 9.987, 11.854], [7.856, 9.253, 14.156], [0.639, 8.309, 12.996], [6.963, 6.134, 8.329], [6.933, 4.547, 8.62], [1.452, 5.62, 12.812], [4.485, 0.013, 5.352], [0.533, 6.531, 17.065], [4.47, 0.942, 7.866], [10.187, 0.187, 9.917], [0.477, 1.61, 8.009], [4.698, 9.013, 7.414], [1.615, 8.083, 7.201], [1.028, 3.358, 16.669], [10.318, 5.883, 9.454], [4.222, 6.594, 6.695], [9.935, 1.584, 12.397], [5.903, 0.397, 11.655], [10.227, 4.294, 7.351], [6.672, 10.283, 8.728], [8.365, 8.651, 12.711], [5.197, 3.645, 13.136], [5.058, 1.201, 6.349], [4.178, 0.06, 17.904], [3.952, 9.093, 5.95], [7.087, 8.054, 12.024], [4.401, 7.62, 5.414], [2.312, 8.982, 5.992], [0.42, 6.954, 7.128], [9.619, 7.701, 12.876], [8.428, 6.353, 7.627], [4.538, 3.143, 9.784], [5.656, 6.439, 7.437], [2.7, 0.227, 15.144], [4.059, 3.789, 8.29], [4.372, 0.33, 11.086], [3.98, 1.68, 10.257], [7.586, 3.405, 9.55], [4.502, 2.638, 5.898], [7.608, 0.792, 7.83], [0.862, 3.185, 7.826], [8.03, 2.126, 8.701], [6.328, 6.83, 11.303], [4.665, 8.293, 18.795], [0.109, 4.464, 10.209], [9.959, 5.845, 7.867], [2.048, 3.235, 6.726], [0.639, 4.718, 11.718], [10.395, 0.1, 8.263], [6.64, 6.935, 9.726], [1.39, 3.783, 9.253], [3.802, 5.15, 6.094], [9.307, 1.878, 17.138], [2.763, 2.568, 13.041], [8.996, 0.065, 7.4], [9.676, 3.082, 14.773], [3.699, 3.765, 12.502], [0.916, 9.347, 8.002], [9.387, 1.701, 13.954], [3.859, 4.093, 10.909], [4.815, 7.142, 11.946], [6.688, 1.162, 6.514], [0.67, 9.73, 12.223], [2.917, 7.122, 7.61], [6.935, 5.469, 11.905], [3.598, 10.381, 20.327], [1.569, 3.379, 19.88], [9.152, 0.012, 19.854], [6.746, 0.304, 24.648], [8.24, 4.821, 19.252], [8.529, 6.852, 18.307], [8.676, 6.081, 23.008], [10.446, 5.396, 19.582], [3.338, 10.483, 12.247], [9.94, 4.04, 22.267], [2.972, 5.118, 13.012], [5.239, 3.432, 18.692], [1.705, 5.199, 18.603], [6.505, 3.874, 20.11], [2.602, 1.456, 19.092], [4.838, 6.78, 20.11], [0.084, 2.456, 21.171], [5.274, 5.881, 23.518], [6.127, 5.299, 17.973], [5.69, 2.295, 21.632], [2.442, 6.917, 18.976], [3.586, 9.472, 23.476], [0.884, 10.067, 16.025], [10.222, 6.016, 21.618], [7.613, 7.659, 22.302], [4.057, 2.473, 20.369], [9.047, 2.843, 19.762], [0.894, 8.483, 14.623], [6.658, 4.882, 24.492], [7.362, 9.78, 18.204], [0.378, 7.582, 22.772], [5.506, 9.923, 23.458], [2.622, 8.861, 18.842], [6.436, 8.413, 20.634], [7.42, 2.747, 22.559], [5.925, 6.271, 21.715], [6.531, 2.572, 17.329], [3.534, 7.773, 21.14], [1.998, 2.544, 22.393], [9.627, 9.169, 16.907], [2.75, 0.616, 22.221], [6.072, 7.952, 23.628], [10.204, 0.57, 14.802], [9.345, 8.66, 18.948], [8.214, 5.773, 20.797], [6.392, 0.336, 21.841], [4.632, 4.168, 22.495], [0.718, 8.799, 19.676], [3.52, 6.612, 24.02], [2.92, 4.093, 21.499], [3.849, 4.976, 19.724], [7.608, 9.043, 16.261], [8.555, 9.338, 22.919], [9.899, 0.872, 22.363], [9.144, 4.505, 17.04], [8.911, 2.468, 24.598], [5.055, 9.034, 13.994], [1.847, 5.707, 21.986], [4.466, 1.358, 23.045], [8.154, 1.344, 18.697], [1.547, 0.217, 17.856], [8.188, 0.997, 23.479], [1.318, 0.912, 20.558], [10.228, 9.482, 21.682], [8.312, 4.124, 23.693], [9.177, 7.914, 20.848], [8.121, 6.972, 15.763], [6.261, 1.426, 19.587], [2.47, 7.74, 22.776], [1.465, 9.671, 22.524], [5.652, 9.911, 19.62], [6.015, 2.539, 15.378], [2.772, 3.631, 16.376], [2.56, 8.568, 16.72], [6.319, 4.905, 13.402], [3.28, 2.996, 17.95], [0.842, 5.665, 14.321], [4.365, 9.666, 9.937], [2.81, 5.36, 16.704], [4.348, 9.68, 16.049], [5.666, 6.386, 14.218], [6.373, 0.077, 13.509], [6.304, 0.075, 15.801], [6.333, 6.084, 16.149], [9.345, 6.264, 16.843], [4.287, 3.309, 15.647], [3.315, 7.387, 14.394], [1.894, 6.821, 15.622], [3.247, 1.019, 13.625], [6.899, 4.392, 15.031], [6.144, 2.991, 10.219], [1.538, 7.181, 12.292], [7.712, 1.602, 14.007], [4.914, 1.237, 14.201]]}, "structure_after_r2SCAN": {"cell_angstrom": [10.5, 10.5, 30.0], "elements": "Si O O Si Si Si Si O O Si Si O Si O O O O O O Si O O Si O O O O Si O Si O Si O O O O O O Si O O O Si O Si O Si Si O Si O Si Si O O Si O O O O O O O Si O Si O O O O O O O O O O Hf O O O O O O Hf Hf O Hf Hf Hf Hf O Hf O O Hf Hf Hf O O O O O O Hf Hf O O O O O O O Hf O O Hf O O O O O Hf O Hf O O O O O O O Hf O Hf O Hf Hf O O O Hf O Hf Hf Al O Al O O O O Sn O Sn O Sn Al O O Sn Al O O O O O", "tags": "1110011111001010100011011001101010001010101110000111001010011011011101011112112112111111121112112111212211211121221112212111221212211211211122111111111111111111111111", "positions_angstrom": [[10.032, 0.244, 11.472], [5.764, 8.11, 16.315], [9.057, 3.787, 10.242], [3.596, 3.694, 6.742], [5.059, 10.08, 8.562], [4.601, 7.578, 13.44], [9.906, 3.283, 16.245], [8.603, 10.049, 11.79], [7.839, 9.332, 14.077], [0.616, 8.357, 12.915], [6.963, 6.134, 8.329], [6.933, 4.547, 8.62], [1.437, 5.675, 12.75], [4.485, 0.013, 5.352], [0.49, 6.607, 16.948], [4.47, 0.942, 7.866], [10.173, 0.201, 9.884], [0.477, 1.61, 8.009], [4.698, 9.013, 7.414], [1.615, 8.083, 7.201], [1.012, 3.443, 16.488], [10.313, 5.883, 9.45], [4.222, 6.594, 6.695], [9.919, 1.659, 12.297], [5.875, 0.432, 11.595], [10.227, 4.294, 7.351], [6.672, 10.283, 8.728], [8.346, 8.715, 12.645], [5.187, 3.698, 13.064], [5.058, 1.201, 6.349], [4.177, 0.184, 17.765], [3.952, 9.093, 5.95], [7.066, 8.11, 11.974], [4.401, 7.62, 5.414], [2.312, 8.982, 5.992], [0.42, 6.954, 7.128], [9.594, 7.76, 12.793], [8.428, 6.353, 7.627], [4.532, 3.161, 9.773], [5.656, 6.439, 7.437], [2.683, 0.291, 15.064], [4.059, 3.789, 8.29], [4.337, 0.361, 11.054], [3.94, 1.714, 10.239], [7.58, 3.402, 9.55], [4.502, 2.638, 5.898], [7.608, 0.792, 7.83], [0.862, 3.185, 7.826], [8.03, 2.126, 8.701], [6.308, 6.899, 11.242], [4.61, 8.404, 18.667], [0.102, 4.461, 10.197], [9.959, 5.845, 7.867], [2.048, 3.235, 6.726], [0.633, 4.73, 11.696], [10.395, 0.1, 8.263], [6.651, 6.998, 9.676], [1.39, 3.783, 9.253], [3.802, 5.15, 6.094], [9.294, 1.967, 16.99], [2.741, 2.639, 12.992], [8.996, 0.065, 7.4], [9.651, 3.182, 14.627], [3.682, 3.828, 12.453], [0.916, 9.347, 8.002], [9.363, 1.784, 13.849], [3.857, 4.146, 10.864], [4.792, 7.218, 11.852], [6.688, 1.162, 6.514], [0.654, 9.785, 12.162], [2.917, 7.122, 7.61], [6.907, 5.523, 11.815], [3.548, 10.478, 20.186], [1.513, 3.476, 19.734], [9.095, 0.102, 19.706], [6.689, 0.403, 24.495], [8.196, 4.909, 19.107], [8.462, 6.942, 18.142], [8.619, 6.179, 22.854], [10.391, 5.501, 19.442], [3.3, 10.526, 12.208], [9.883, 4.139, 22.113], [2.965, 5.188, 12.952], [5.193, 3.524, 18.547], [1.661, 5.304, 18.475], [6.438, 3.974, 19.964], [2.552, 1.562, 18.953], [4.803, 6.879, 19.964], [0.028, 2.553, 21.03], [5.216, 5.98, 23.364], [6.067, 5.391, 17.847], [5.632, 2.408, 21.487], [2.365, 7.023, 18.838], [3.529, 9.571, 23.322], [0.841, 10.146, 15.925], [10.166, 6.112, 21.476], [7.555, 7.758, 22.148], [4.006, 2.57, 20.221], [8.999, 2.933, 19.609], [0.866, 8.552, 14.533], [6.601, 4.981, 24.338], [7.321, 9.87, 18.073], [0.321, 7.68, 22.618], [5.449, 10.022, 23.304], [2.572, 8.956, 18.757], [6.393, 8.503, 20.474], [7.363, 2.846, 22.405], [5.866, 6.368, 21.564], [6.529, 2.661, 17.206], [3.464, 7.875, 20.968], [1.941, 2.642, 22.239], [9.604, 9.229, 16.778], [2.693, 0.714, 22.067], [6.014, 8.05, 23.474], [10.191, 0.659, 14.685], [9.29, 8.746, 18.825], [8.148, 5.859, 20.642], [6.334, 0.435, 21.687], [4.575, 4.266, 22.341], [0.659, 8.902, 19.556], [3.462, 6.711, 23.866], [2.862, 4.194, 21.35], [3.783, 5.084, 19.582], [7.574, 9.097, 16.162], [8.497, 9.437, 22.766], [9.841, 0.971, 22.21], [9.12, 4.588, 16.896], [8.853, 2.566, 24.444], [5.04, 9.096, 13.91], [1.789, 5.805, 21.832], [4.409, 1.457, 22.891], [8.102, 1.451, 18.543], [1.514, 0.289, 17.742], [8.131, 1.095, 23.325], [1.268, 1.018, 20.414], [10.173, 9.58, 21.539], [8.255, 4.222, 23.539], [9.119, 8.0, 20.707], [8.084, 7.037, 15.613], [6.225, 1.53, 19.442], [2.412, 7.838, 22.622], [1.407, 9.769, 22.37], [5.61, 10.023, 19.484], [6.002, 2.628, 15.261], [2.755, 3.738, 16.246], [2.537, 8.651, 16.621], [6.3, 4.966, 13.31], [3.232, 3.089, 17.815], [0.825, 5.742, 14.248], [4.338, 9.684, 9.923], [2.792, 5.46, 16.595], [4.318, 9.735, 15.963], [5.617, 6.437, 14.113], [6.351, 0.141, 13.446], [6.278, 0.128, 15.688], [6.304, 6.155, 16.029], [9.31, 6.346, 16.698], [4.293, 3.423, 15.566], [3.277, 7.472, 14.285], [1.87, 6.915, 15.534], [3.219, 1.086, 13.562], [6.899, 4.47, 14.923], [6.134, 2.992, 10.21], [1.5, 7.224, 12.197], [7.698, 1.673, 13.902], [4.892, 1.322, 14.098]]}, "run_times": ["melt and quench of 2 cells with the learned potential PET-MAD, 64 runs (166 atoms): 2,218 to 4,771 s each on 4 vCPUs (AMD EPYC, Intel Xeon).", "r²SCAN relaxation, 128 runs (166 atoms): 93 to 1,556 s each on 16 vCPUs (AMD EPYC, Intel Xeon).", "HSE06 single point, 4 runs (166 atoms): 420 to 564 s each on 16 vCPUs (AMD EPYC)."]}